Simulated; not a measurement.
{"formula": "Na4Sb3AsSe8", "space_group": "R-3m", "property": "electric field gradients and quadrupole couplings", "method": {"name": "r²SCAN+rVV10", "program": "dft", "known_error": "In our tests on 74 crystals, 83 quadrupole couplings of various elements lay typically 10% from the measured ones, and within 25% four times in five, though small ones can be far off."}, "notes": ["The gradients are for atoms at rest. Vzz is the tensor's principal value of largest size. A coupling is the size of eQVzz/h, for the isotope's tabulated quadrupole moment Q (Stone, IAEA, INDC(NDS)-0833, 2021). A site's number counts its element's sites in the structure's order.", "Spin–orbit coupling is left out, which can move the gradients at and beside Sb. In our tests it moved some heavy elements' by next to nothing, and Bi's in Bi₂Se₃ by over half.", "The remaining notes are on the crystal's structure and ground state.", "Without spin–orbit coupling, a narrow gap in r²SCAN+rVV10 of a compound of Sb, Te, Hg or Tl can be too wide as well as too narrow."], "values": {"sites": {"Na1": {"Vzz_1e21_V_per_m2": -0.147, "asymmetry": 0.0, "isotope": "23Na", "quadrupole_coupling_size_MHz": 0.37, "highest_NQR_line_MHz": 0.185}, "Na2": {"Vzz_1e21_V_per_m2": -0.26, "asymmetry": 0.43, "isotope": "23Na", "quadrupole_coupling_size_MHz": 0.642, "highest_NQR_line_MHz": 0.331}, "Sb": {"Vzz_1e21_V_per_m2": 1.43, "asymmetry": 0.66, "isotope": "121Sb", "quadrupole_coupling_size_MHz": 18.7, "highest_NQR_line_MHz": 5.24}, "As": {"Vzz_1e21_V_per_m2": 0.51, "asymmetry": 0.0, "Vzz_axis": "along c", "isotope": "75As", "quadrupole_coupling_size_MHz": 3.82, "highest_NQR_line_MHz": 1.91}, "Se1": {"Vzz_1e21_V_per_m2": 1.35, "asymmetry": 0.0}, "Se2": {"Vzz_1e21_V_per_m2": 5.54, "asymmetry": 0.22}}}, "structure": {"cell": {"a": 8.108, "c": 20.854}, "sites": [["Na", "3a", 0, 0, 0], ["Na", "9e", 0.5, 0, 0], ["Sb", "9d", 0.5, 0, 0.5], ["As", "3b", 0, 0, 0.5], ["Se", "6c", 0, 0, 0.2461], ["Se", "18h", 0.16, 0.84, 0.5766]], "relaxed_in": "r²SCAN+rVV10", "starting_structure": "a calculated one from the Alexandria database"}, "ground_state": {"method": "r²SCAN+rVV10", "program": "dft", "energy_above_hull_meV_per_atom": 40, "magnetic_order": "none"}, "notes_on_the_results": {"notes": ["By Löwdin's projections, As's p orbital along the axis of Vzz holds 0.86 electrons, and the two across it 0.87 each on average. These counts move charge from anions to cations, so they compare only between sites with like neighbours, and to about 0.03 electron. In our tests an imbalance of under 0.2 electron followed the gradient poorly."]}, "run_times": {"this_property": ["r²SCAN+rVV10 single point with electric field gradients (16 atoms, 100 k-points): 17 s on 4 vCPUs (AMD EPYC).", "r²SCAN+rVV10 single point (16 atoms, 100 k-points): 22 s on 4 vCPUs (AMD EPYC).", "Together these used 2.6 vCPU-minutes."]}}